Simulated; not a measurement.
{"formula": "NiGa2S4", "space_group": "C2", "property": "band gap", "method": {"name": "HSE06, without phonons or spin–orbit coupling", "program": "dft", "known_error": "In our tests on 44 magnetic insulators of 3d metals, HSE06 missed the measured gap, mostly an edge of absorption, by 0.7 eV on average, and was usually too wide."}, "notes": ["Whether the gap is direct is judged in the zone of the magnetic cell, which is 4 times as large as the crystal's primitive cell and folds its bands.", "HSE06 can open a false gap in a magnetic chalcogenide, pnictide or intermetallic compound of V, Cr, Fe, Co or Ni that is really a metal, or make a real gap far too wide: in one of our tests three times the measured one.", "The remaining notes are on the crystal's structure and ground state.", "r²SCAN can choose the wrong magnetic order, or give one to a crystal that really has none."], "values": {"band_gap_eV": 2.24, "gap_type": "indirect", "least_direct_gap_eV": 2.3}, "measured": ["Measured on NiGa2S4 (trigonal layered, P-3m1): optical gap 1.5 eV (single crystal, reflectance with Kramers-Kronig analysis).", "Measured on Ga2NiS4 (P-3m1): smallest direct gap 1.71 eV (0 K, direct absorption edge against temperature)."], "structure": {"cell": {"a": 7.364, "b": 10.14, "c": 5.288, "beta": 133.08}, "sites": [["Ni", "2a", 0, 0, 0], ["Ga", "2a", 0, 0.4832, 0], ["Ga", "2b", 0, 0.7386, 0.5], ["S", "4c", 0.244, 0.8572, 0.0029], ["S", "4c", 0.2492, 0.6098, 0.489]], "relaxed_in": "r²SCAN", "starting_structure": "a calculated one from the Alexandria database"}, "ground_state": {"method": "r²SCAN", "program": "dft", "energy_above_hull_meV_per_atom": 52, "band_gap_eV": 0.72, "magnetic_order": "antiferromagnetic"}, "notes_on_the_results": {"notes": ["The remaining notes are on the crystal's structure and ground state.", "The crystal's relaxation began in space group I-4 with 7 atoms in the primitive cell, and didn't keep that symmetry.", "The crystal lies 52 meV per atom above another structure of this formula, one from the Materials Project in space group P-3m1."]}, "run_times": {"this_property": ["HSE06 single point with band energies (28 atoms, 16 k-points, bands at 3 k-points, spin-polarised): 65 s on 16 vCPUs (AMD EPYC)."]}}